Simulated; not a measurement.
{"formula": "TaMnNiPt", "space_group": "Pmmm", "property": "relaxed structure and formation energy", "method": {"name": "r²SCAN", "program": "dft", "known_error": "On magnetic metals in our tests, it missed measured formation enthalpies by 0.08 eV per atom and volumes by 2% on average. Its competing phases and elements may have used any of our builds. Put on one zero, their energies agreed within 0.13 meV per atom in nine of ten, but about one magnetic run in fifty ended in another state."}, "notes": ["A learned potential took the relaxation's first steps, and DFT finished it. No distortion of lower symmetry was looked for, except any that an order of spins or orbitals brings, so the crystal may be unstable against one.", "The values with spin–orbit coupling rest on a further run, with no atom moved and the spins started along c. All the others leave it out.", "The hull is built from a list of measured and predicted phases of these elements, in the same method. Most of those were relaxed by a learned potential and then loosely by DFT, which in a few left the potential's cell as it was.", "In our tests the cohesive energies of 22 transition metals missed by 0.4 eV per atom on average, and a compound carries its elements' errors in proportion.", "The states at the Fermi level are averaged over about 0.1 eV.", "Our list of phases has no other structure of this formula, so none was compared.", "r²SCAN can give a metal moments that are too large, or that the real one lacks, and can choose the wrong order."], "structure": {"cell": {"a": 3.695, "b": 3.816, "c": 3.913}, "sites": [["Ta", "1a", 0, 0, 0], ["Mn", "1f", 0.5, 0.5, 0], ["Ni", "1d", 0.5, 0, 0.5], ["Pt", "1g", 0, 0.5, 0.5]], "relaxed_in": "r²SCAN", "before_relaxation": {"source": "a calculated one from the Alexandria database", "space_group": "Pmmm", "cell": {"a": 3.702, "b": 3.821, "c": 3.943}, "sites": [["Ta", "1a", 0, 0, 0], ["Mn", "1f", 0.5, 0.5, 0], ["Ni", "1d", 0.5, 0, 0.5], ["Pt", "1g", 0, 0.5, 0.5]]}}, "values": {"formation_energy_eV_per_atom": -0.431, "energy_above_hull_meV_per_atom": 93, "cohesive_energy_eV_per_atom": 5.81, "band_gap_eV": 0.0, "states_at_fermi_level_per_eV_per_atom": 0.29, "unenhanced_sommerfeld_coefficient_mJ_per_K2_per_mol_of_atoms": 0.69, "density_g_per_cm3": 14.74, "volume_Å3_per_atom": 13.79, "magnetic_order": "ferrimagnetic", "kind_of_order_is_decided_in_this_method": true, "net_moment_μB_per_formula_unit": 1.92, "formation_energy_with_spin_orbit_eV_per_atom": -0.435, "band_gap_with_spin_orbit_eV": 0.0, "states_at_fermi_level_with_spin_orbit_per_eV_per_atom": 0.3, "dimensions_of_bonding": 3, "is_polar": false, "nearest_neighbours_Å": {"Ni–Pt": 2.66, "Ta–Mn": 2.66}, "neighbours": {"Ta": "4 Mn at 2.66 Å, 4 Ni at 2.69 Å and 4 Pt at 2.73 Å [cuboctahedron]", "Mn": "4 Ta at 2.66 Å, 4 Pt at 2.69 Å and 4 Ni at 2.73 Å [cuboctahedron]", "Ni": "4 Pt at 2.66 Å, 4 Ta at 2.69 Å and 4 Mn at 2.73 Å [cuboctahedron]", "Pt": "4 Ni at 2.66 Å, 4 Mn at 2.69 Å and 4 Ta at 2.73 Å [cuboctahedron]"}, "shortest_distances_of_other_pairs_Å": {"Ta–Ta": 3.7, "Mn–Mn": 3.7, "Ni–Ni": 3.7, "Pt–Pt": 3.7}, "lowest_mixture_of_other_formulas": [{"formula": "MnPt", "space_group": "P4/mmm", "share_of_atoms": 0.5, "formation_energy_eV_per_atom": -0.76, "structure_is_from": "the Materials Project"}, {"formula": "Ta2Ni", "space_group": "I4/mcm", "share_of_atoms": 0.3, "formation_energy_eV_per_atom": -0.253, "structure_is_from": "the Materials Project"}, {"formula": "TaNi3", "space_group": "I4/mmm", "share_of_atoms": 0.2, "formation_energy_eV_per_atom": -0.341, "structure_is_from": "the Materials Project"}], "energy_above_that_mixture_meV_per_atom": 93}, "notes_on_the_results": {"notes": ["The formation energy is relative to bcc Ta, antiferromagnetic δ-Mn (lower in r²SCAN than its usual form), ferromagnetic fcc Ni and fcc Pt."]}, "run_times": {"relaxation_and_ground_state": ["The learned potential PET-OMat, first guess at the structure, which DFT may not use (4 atoms): 8 s on 4 vCPUs (AMD EPYC).", "r²SCAN single point, 2 runs (4 atoms, spin-polarised): 17 s (180 k-points) and 23 s (588 k-points, light settings) on 4 vCPUs (AMD EPYC).", "r²SCAN relaxation, 5 runs (spin-polarised): from 11 s (4 atoms, 686 k-points, 6 steps) to 30 s (4 atoms, 3,744 k-points, 4 steps) on 16 vCPUs (AMD EPYC), summing to 90 s.", "r²SCAN single point, 15 runs (light settings): from 9 s (4 atoms, 588 k-points) to 20 s (8 atoms, 294 k-points, spin-polarised) on 4 vCPUs (AMD EPYC), summing to 3.6 min.", "r²SCAN single point, 2 runs (spin-polarised): 13 s (16 atoms, 160 k-points, light settings) and 13 s (8 atoms, 800 k-points) on 16 vCPUs (AMD EPYC).", "r²SCAN single point with band energies (4 atoms, 3,744 k-points, bands at 618 k-points, spin-polarised): 18 s on 16 vCPUs (AMD EPYC).", "r²SCAN single point with density of states (4 atoms, 2,662 k-points, spin-polarised): 14 s on 16 vCPUs (AMD EPYC).", "r²SCAN+SOC single point with density of states (4 atoms, 2,662 k-points): 31 s on 16 vCPUs (AMD EPYC).", "Together these used 65 vCPU-minutes."]}}